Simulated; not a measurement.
{"formula": "CaBr2·4H2O", "space_group": "P-1", "property": "electric field gradients and quadrupole couplings", "method": {"name": "r²SCAN+rVV10", "program": "dft", "known_error": "In our tests on 74 crystals, 83 quadrupole couplings of various elements lay typically 10% from the measured ones, and within 25% four times in five, though small ones can be far off."}, "notes": ["The gradients are for atoms at rest. Vzz is the tensor's principal value of largest size. A coupling is the size of eQVzz/h, for the isotope's tabulated quadrupole moment Q (Stone, IAEA, INDC(NDS)-0833, 2021). A site's number counts its element's sites in the structure's order.", "Our tests had no ²H. Where water or a CH₃, NH₃ or NH₄ group turns, a measured coupling is an average, and can be far smaller.", "The remaining notes are on the crystal's structure and ground state.", "The gap in r²SCAN+rVV10 is typically 20 to 30% too narrow, by our tests."], "caution": "Some of these results are doubtful; see the notes after them.", "values": {"sites": {"Ca": {"Vzz_1e21_V_per_m2": 1.78, "asymmetry": 0.69, "isotope": "43Ca", "quadrupole_coupling_size_MHz": 1.76, "highest_NQR_line_MHz": 0.358}, "O1": {"Vzz_1e21_V_per_m2": -13.2, "asymmetry": 0.84, "isotope": "17O", "quadrupole_coupling_size_MHz": 8.14, "highest_NQR_line_MHz": 2.21}, "O2": {"Vzz_1e21_V_per_m2": -14.1, "asymmetry": 0.78, "isotope": "17O", "quadrupole_coupling_size_MHz": 8.71, "highest_NQR_line_MHz": 2.39}, "O3": {"Vzz_1e21_V_per_m2": -13.3, "asymmetry": 0.85, "isotope": "17O", "quadrupole_coupling_size_MHz": 8.23, "highest_NQR_line_MHz": 2.23}, "O4": {"Vzz_1e21_V_per_m2": -12.9, "asymmetry": 0.83, "isotope": "17O", "quadrupole_coupling_size_MHz": 8.0, "highest_NQR_line_MHz": 2.18}, "H1": {"Vzz_1e21_V_per_m2": 3.79, "asymmetry": 0.1, "isotope": "2H", "quadrupole_coupling_size_MHz": 0.262, "highest_NQR_line_MHz": 0.203}, "H2": {"Vzz_1e21_V_per_m2": 3.75, "asymmetry": 0.12, "isotope": "2H", "quadrupole_coupling_size_MHz": 0.259, "highest_NQR_line_MHz": 0.202}, "H3": {"Vzz_1e21_V_per_m2": 3.72, "asymmetry": 0.1, "isotope": "2H", "quadrupole_coupling_size_MHz": 0.257, "highest_NQR_line_MHz": 0.199}, "H4": {"Vzz_1e21_V_per_m2": 3.74, "asymmetry": 0.1, "isotope": "2H", "quadrupole_coupling_size_MHz": 0.258, "highest_NQR_line_MHz": 0.2}, "H5": {"Vzz_1e21_V_per_m2": 3.65, "asymmetry": 0.11, "isotope": "2H", "quadrupole_coupling_size_MHz": 0.252, "highest_NQR_line_MHz": 0.196}, "H6": {"Vzz_1e21_V_per_m2": 3.5, "asymmetry": 0.11, "isotope": "2H", "quadrupole_coupling_size_MHz": 0.242, "highest_NQR_line_MHz": 0.188}, "H7": {"Vzz_1e21_V_per_m2": 3.7, "asymmetry": 0.12, "isotope": "2H", "quadrupole_coupling_size_MHz": 0.256, "highest_NQR_line_MHz": 0.199}, "H8": {"Vzz_1e21_V_per_m2": 3.29, "asymmetry": 0.12, "isotope": "2H", "quadrupole_coupling_size_MHz": 0.227, "highest_NQR_line_MHz": 0.177}, "Br1": {"Vzz_1e21_V_per_m2": 6.14, "asymmetry": 0.97, "isotope": "79Br", "quadrupole_coupling_size_MHz": 45.8, "highest_NQR_line_MHz": 26.3}, "Br2": {"Vzz_1e21_V_per_m2": 3.06, "asymmetry": 0.65, "Vzz_axis": "at 55° to the line to its nearest atom, an H", "isotope": "79Br", "quadrupole_coupling_size_MHz": 22.8, "highest_NQR_line_MHz": 12.2}}}, "structure": {"cell": {"a": 6.371, "b": 6.756, "c": 8.461, "alpha": 94.75, "beta": 95.11, "gamma": 109.59}, "sites": [["Ca", "2i", 0.0013, 0.3839, 0.2499], ["O", "2i", 0.174, 0.6773, 0.4784], ["O", "2i", 0.2192, 0.977, 0.778], ["O", "2i", 0.2589, 0.2777, 0.0859], ["O", "2i", 0.3018, 0.4857, 0.7859], ["H", "2i", 0.1753, 0.8118, 0.4435], ["H", "2i", 0.2173, 0.0465, 0.6816], ["H", "2i", 0.2414, 0.3044, 0.9747], ["H", "2i", 0.2369, 0.1271, 0.0825], ["H", "2i", 0.324, 0.4078, 0.6899], ["H", "2i", 0.3349, 0.7004, 0.5021], ["H", "2i", 0.3765, 0.0326, 0.8248], ["H", "2i", 0.4531, 0.578, 0.834], ["Br", "2i", 0.2448, 0.7672, 0.1007], ["Br", "2i", 0.2877, 0.2035, 0.4533]], "relaxed_in": "r²SCAN+rVV10", "starting_structure": "a guess, made by putting other elements into another crystal's structure, and relaxing or resizing it with learned potentials"}, "ground_state": {"method": "r²SCAN+rVV10", "program": "dft", "energy_above_hull_meV_per_atom": 0, "magnetic_order": "none"}, "notes_on_the_results": {"notes": ["By Löwdin's projections, Br1's p orbital along the axis of Vzz holds 1.83 electrons, and the two across it 1.88 each on average; Br2's p orbital along the axis of Vzz holds 1.83 electrons, and the two across it 1.87 each on average. These counts move charge from anions to cations, so they compare only between sites with like neighbours, and to about 0.03 electron. In our tests an imbalance of under 0.2 electron followed the gradient poorly.", "Where the asymmetry is near 1, Vzz's sign and axis say little."]}, "run_times": {"this_property": ["r²SCAN+rVV10 single point with electric field gradients (30 atoms, 120 k-points): 20 s on 16 vCPUs (Intel Xeon).", "r²SCAN+rVV10 single point (30 atoms, 120 k-points): 33 s on 16 vCPUs (Intel Xeon).", "Together these used 14 vCPU-minutes."]}}